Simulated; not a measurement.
{"formula": "Mg5PdAg6", "space_group": "Immm", "property": "Bader charges", "method": {"name": "r²SCAN, with Bader's analysis of the density", "program": "our DFT code", "known_error": "In our tests on over 100 crystals, our DFT code's and VASP's mean charges of an element differed by 0.01 e in the median, and by about 0.3 e at most, in perchlorates, where our DFT code's match a calculation with all the electrons."}, "notes": ["Sites are numbered by element in the order of the structure's list, and are given only where an element's atoms differ by 0.05 e or more.", "A Bader charge is not an oxidation state: in a salt it's usually smaller, and in an alloy it also counts how the atoms share the space.", "Our own script averages the atoms' charges, and gives any maximum of the density on a bond between two like atoms of a non-metal or metalloid to those atoms.", "Electrons between the atoms, as in an electride, count as an atom's unless the density has a maximum there."], "structure": {"cell": {"a": 4.297, "b": 7.544, "c": 12.971}, "sites": [["Mg", "2a", 0, 0, 0], ["Mg", "4i", 0, 0, 0.351], ["Mg", "4j", 0.5, 0, 0.1742], ["Pd", "2d", 0.5, 0, 0.5], ["Ag", "4h", 0, 0.2649, 0.5], ["Ag", "8l", 0, 0.2448, 0.166]], "relaxed_in": "r²SCAN", "starting_structure": "a calculated one from the Alexandria database"}, "values": {"mean_charges_e": {"Mg": 1.55, "Pd": -0.79, "Ag": -1.16}, "charges_of_unlike_sites_e": {"Ag1": -1.03, "Ag2": -1.23}, "mean_basin_volumes_Å3": {"Mg": 6.2, "Pd": 21.7, "Ag": 26.2}}, "ground_state": {"method": "r²SCAN", "program": "our DFT code", "energy_above_hull_meV_per_atom": 54, "magnetic_order": "none"}, "run_times": {"this_property": ["Our DFT code, r²SCAN single point with Bader charges (12 atoms, 432 k-points): 10 s on 16 vCPUs (AMD EPYC)."]}}